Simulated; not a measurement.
{"formula": "BaAg2GeS4", "space_group": "I-42m", "property": "vacancy", "of": {"defect": "Ge vacancy", "charge": 0}, "method": {"name": "r²SCAN supercell, relaxed in a fixed cell", "program": "dft", "known_error": "In 25 pure metals the vacancy's energy was 0.3 eV from the measured one on average and up to 1.1 eV off, and five vacancies other than O's in compounds with a gap were 0.2 to 1.1 eV too low; no alloy or metallic compound was checked, and of magnetic compounds only two oxides, whose O vacancies were 0.3 and 0.9 eV too high."}, "notes": ["It is in a supercell of 64 atoms that repeats every 12.6 Å.", "In the compound the chemical potential of Ge is at most its element's, and wherever it is lower, the vacancy costs less by as much.", "Only the neutral defect was calculated, though in a crystal with a gap a charged one may cost less.", "The remaining notes are on the crystal's structure and ground state.", "r²SCAN puts Cu's and Ag's filled d levels too high, so such a compound's gap is typically 0.6 to 1.1 eV too narrow, and can close."], "caution": "Some of these results are doubtful; see the notes after them.", "structure": {"cell": {"a": 6.827, "c": 8.137}, "sites": [["Ag", "4d", 0, 0.5, 0.25], ["Ba", "2a", 0, 0, 0], ["Ge", "2b", 0, 0, 0.5], ["S", "8i", 0.189, 0.189, 0.3447]], "relaxed_in": "r²SCAN", "starting_structure": "a measured one from the Crystallography Open Database"}, "values": {"formation_energy_with_its_atom_put_in_its_element_eV": 3.71, "the_same_with_no_atom_moved_eV": 5.4, "element_as": "Ge (space group Fd-3m)", "change_of_net_moment_muB": 0.0}, "ground_state": {"method": "r²SCAN", "program": "dft", "energy_above_hull_meV_per_atom": 0, "magnetic_order": "none"}, "notes_on_the_results": {"notes": ["In the unrelaxed cell, electrons or holes crowd the bands, for which our own rough estimate has taken 0.13 eV off. Without such corrections, relaxing gains 1.82 eV.", "Relaxing moves the nearest atoms: 4 S by between 1.24 Å inwards and 0.23 Å outwards. The distances that shorten by 0.4 Å or more, to under 3.6 Å, are 2 Ag–Ba from 3.97 to 3.54 Å, 2 S–S from 3.61 to 2.08 Å, 2 Ag–Ag from 4.07 to 2.90 Å, 2 Ag–S from 4.13 to 2.79 Å, 2 Ag–Ag from 4.07 to 3.24 Å, 4 Ag–Ag from 4.07 to 3.52 Å and 4 more, which may include new bonds. Further out, 2 Ag move by 1.2 Å.", "The crystal's gap in r²SCAN is 1.05 eV, and the vacancy leaves no level deep in it, and no free electrons or holes.", "A learned potential (PET-OMat) gave DFT its first guess. It finds the crystal itself ready to distort, which may be its own error, so it didn't look for other minima, and one may be lower. Five further starting structures for DFT had a new bond or two between the vacancy's anions, or one anion moved into the empty site. One of the second kind gave the lowest form. The potential also relaxed nearby atoms of other elements into the empty site. Only its lowest result was a further starting structure for DFT, with one Ag moved in from 4.0 Å away. That gave no clearly lower form. No run began with a new bond between the anions around the site that the Ag left, which might lower the form with the moved Ag. Also relaxed: the same site from a starting structure with another element's atom in the empty site, 0.12 eV higher (its largest move is Ag's 3.71 Å and its shortest new contact is Ag–S at 2.38 Å); the same site from a starting structure with bonded anions, 0.18 eV higher (its largest move is S's 0.78 Å and its shortest new contact is S–S at 2.13 Å); the same site from a starting structure with bonded anions, 0.59 eV higher (its largest move is S's 0.80 Å and its shortest new contact is S–S at 2.10 Å); the same site from its first guess, 0.98 eV higher; the same site from a starting structure with bonded anions, 1.00 eV higher; the same site from a starting structure with bonded anions, 1.02 eV higher."]}, "run_times": {"this_property": ["The learned potential PET-OMat, relaxations of a supercell with a vacancy (63 atoms, 1 defect position): 44 s on 16 vCPUs (AMD EPYC).", "r²SCAN relaxation in a fixed cell, 12 runs (4 k-points): from 20 s (63 atoms, 7 steps) to 69 s (63 atoms, spin-polarised, 8 steps) on 16 vCPUs (AMD EPYC), summing to 8.8 min.", "r²SCAN single point, 15 runs (63 atoms): from 20 s (4 k-points, spin-polarised) to 51 s (16 k-points) on 16 vCPUs (AMD EPYC), summing to 6.9 min.", "r²SCAN single point, 2 runs: 9 s (8 atoms, 128 k-points) and 40 s (63 atoms, 4 k-points) on 4 vCPUs (AMD EPYC).", "r²SCAN single point, 6 runs: from 7 s (8 atoms, 32 k-points) to 5.4 min (63 atoms, 4 k-points, spin-polarised) on 4 vCPUs (Intel Xeon), summing to 18 min.", "r²SCAN relaxation in a fixed cell (63 atoms, 4 k-points, 19 steps): 6.4 min on 4 vCPUs (Intel Xeon).", "r²SCAN relaxation in a fixed cell (63 atoms, 4 k-points, spin-polarised, 17 steps): 6.3 min on 16 vCPUs (Intel Xeon).", "Together these used 7.8 vCPU-hours.", "Its runs, timed or not, include those on the perfect crystal, but not any shared ones behind its element's energy.", "Besides those, the learned potential PET-OMat, relaxations with an atom of another element moved into the empty site: 7 min on 16 vCPUs (AMD EPYC), for 64 vacancies at once."]}}